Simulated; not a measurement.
{"formula": "Tl2UO2(PO4)2", "space_group": "P-1", "property": "electric field gradients and quadrupole couplings", "method": {"name": "r²SCAN", "program": "dft", "known_error": "In our tests on 74 crystals, 83 quadrupole couplings of various elements lay typically 10% from the measured ones, and within 25% four times in five, though small ones can be far off."}, "notes": ["The gradients are for atoms at rest. Vzz is the tensor's principal value of largest size. A coupling is the size of eQVzz/h, for the isotope's tabulated quadrupole moment Q (Stone, IAEA, INDC(NDS)-0833, 2021). A site's number counts its element's sites in the structure's order. The gradients are calculated with harder PAW data than usual, which can change the gradients at elements other than U by about a tenth.", "Spin–orbit coupling is left out, which can move the gradients at and beside Tl and U. In our tests it moved some heavy elements' by next to nothing, and Bi's in Bi₂Se₃ by over half.", "The remaining notes are on the crystal's structure and ground state.", "Where empty 5f levels set the gap, that in r²SCAN can be far narrower than a hybrid functional's, and we haven't tested it against measurement."], "caution": "Some of these results are doubtful; see the notes after them.", "values": {"sites": {"Tl1": {"Vzz_1e21_V_per_m2": -13.9, "asymmetry": 0.46}, "Tl2": {"Vzz_1e21_V_per_m2": 8.25, "asymmetry": 0.27}, "U": {"Vzz_1e21_V_per_m2": 89.8, "asymmetry": 0.49, "Vzz_axis": "towards a neighbouring O"}, "P1": {"Vzz_1e21_V_per_m2": 2.76, "asymmetry": 0.61}, "P2": {"Vzz_1e21_V_per_m2": 1.75, "asymmetry": 0.63}, "O1": {"Vzz_1e21_V_per_m2": 9.31, "asymmetry": 0.61, "isotope": "17O", "quadrupole_coupling_size_MHz": 5.76, "highest_NQR_line_MHz": 1.63}, "O2": {"Vzz_1e21_V_per_m2": 8.22, "asymmetry": 0.07, "isotope": "17O", "quadrupole_coupling_size_MHz": 5.09, "highest_NQR_line_MHz": 1.53}, "O3": {"Vzz_1e21_V_per_m2": 9.53, "asymmetry": 0.93, "isotope": "17O", "quadrupole_coupling_size_MHz": 5.9, "highest_NQR_line_MHz": 1.58}, "O4": {"Vzz_1e21_V_per_m2": 10.3, "asymmetry": 0.68, "isotope": "17O", "quadrupole_coupling_size_MHz": 6.37, "highest_NQR_line_MHz": 1.77}, "O5": {"Vzz_1e21_V_per_m2": 8.16, "asymmetry": 0.6, "isotope": "17O", "quadrupole_coupling_size_MHz": 5.05, "highest_NQR_line_MHz": 1.43}, "O6": {"Vzz_1e21_V_per_m2": 8.35, "asymmetry": 0.63, "isotope": "17O", "quadrupole_coupling_size_MHz": 5.17, "highest_NQR_line_MHz": 1.45}, "O7": {"Vzz_1e21_V_per_m2": -0.63, "asymmetry": 0.65, "isotope": "17O", "quadrupole_coupling_size_MHz": 0.388, "highest_NQR_line_MHz": 0.109}, "O8": {"Vzz_1e21_V_per_m2": 8.14, "asymmetry": 0.33, "isotope": "17O", "quadrupole_coupling_size_MHz": 5.04, "highest_NQR_line_MHz": 1.48}, "O9": {"Vzz_1e21_V_per_m2": -0.94, "asymmetry": 0.55, "isotope": "17O", "quadrupole_coupling_size_MHz": 0.582, "highest_NQR_line_MHz": 0.166}, "O10": {"Vzz_1e21_V_per_m2": 8.64, "asymmetry": 0.93, "isotope": "17O", "quadrupole_coupling_size_MHz": 5.35, "highest_NQR_line_MHz": 1.43}}}, "structure": {"cell": {"a": 6.591, "b": 6.716, "c": 10.716, "alpha": 80.56, "beta": 73.4, "gamma": 78.52}, "sites": [["Tl", "2i", 0.215, 0.2913, 0.025], ["Tl", "2i", 0.2473, 0.9584, 0.6901], ["U", "2i", 0.3691, 0.6036, 0.349], ["P", "2i", 0.1134, 0.4736, 0.7062], ["P", "2i", 0.2943, 0.7802, 0.0258], ["O", "2i", -0.018, 0.6624, 0.7677], ["O", "2i", 0.0209, 0.6508, 0.3372], ["O", "2i", 0.1546, 0.6431, -0.0077], ["O", "2i", 0.147, 0.9747, 0.0751], ["O", "2i", 0.2518, 0.3362, 0.7933], ["O", "2i", 0.2907, 0.537, 0.5818], ["O", "2i", 0.3433, 0.8658, 0.371], ["O", "2i", 0.4009, 0.6503, 0.1298], ["O", "2i", 0.3841, 0.3382, 0.3442], ["O", "2i", 0.4823, 0.831, 0.9086]], "relaxed_in": "r²SCAN", "starting_structure": "a guess, made by putting other elements into another crystal's structure, and relaxing or resizing it with learned potentials"}, "ground_state": {"method": "r²SCAN", "program": "dft", "energy_above_hull_meV_per_atom": 0, "magnetic_order": "none"}, "notes_on_the_results": {"notes": ["Where the asymmetry is near 1, Vzz's sign and axis say little.", "The remaining notes are on the crystal's structure and ground state.", "The crystal's relaxation moved far from the starting structure."]}, "run_times": {"this_property": ["r²SCAN single point with electric field gradients (30 atoms, 96 k-points, 800 eV cutoff): 2.0 min on 16 vCPUs (Intel Xeon)."]}}